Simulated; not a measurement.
{"formula": "Cs2Pb(NO3)2Cl2", "space_group": "I4_1/amd", "property": "elastic stiffness", "method": {"name": "r²SCAN, from the stresses under strains of about 1% with the atoms relaxed, at 0 K", "program": "dft", "known_error": "In our tests of r²SCAN on semiconductors and insulators without moments, the bulk modulus was typically 6% from the measured one (167 crystals), and the shear modulus 4%, mostly too high (57)."}, "notes": ["The constants are the independent ones, in Voigt's notation, with x along a and y in the plane of a and b.", "The first three moduli are a polycrystal's, as Hill's means of Reuss's and Voigt's bounds, and they give the sound speeds and the Debye temperature. The hydrostatic bulk modulus is a single crystal's, in the limit of zero pressure. The minimum conductivity is Cahill's estimate of what vibrations alone would carry in the same solid fully disordered, at high temperature, and isn't the crystal's.", "An elastically stable crystal can still have unstable vibrations.", "The values leave out spin–orbit coupling.", "The remaining notes are on the crystal's structure and ground state.", "The gap in r²SCAN is typically 20 to 30% too narrow, by our tests.", "With spin–orbit coupling a gap in r²SCAN is usually too narrow, so it needn't be nearer the real one than the gap without."], "structure": {"origin_choice": 2, "cell": {"a": 5.714, "c": 32.814}, "sites": [["Cs", "8e", 0, 0.25, 0.3019], ["Pb", "4a", 0, 0.75, 0.125], ["N", "8e", 0, 0.25, 0.7778], ["Cl", "8e", 0, 0.25, 0.1153], ["O", "8e", 0, 0.25, 0.0099], ["O", "16h", 0, 0.0598, 0.7974]], "relaxed_in": "r²SCAN", "starting_structure": "a measured one from the Crystallography Open Database"}, "values": {"bulk_modulus_GPa": 23.5, "shear_modulus_GPa": 9.8, "young_modulus_GPa": 25.8, "poisson_ratio": 0.32, "elastically_stable": true, "elastic_constants_GPa": {"C11": 50.8, "C12": 14.3, "C13": 12.9, "C33": 33.5, "C44": 6.7, "C66": 8.0}, "density_g_per_cm3": 4.14, "hydrostatic_bulk_modulus_GPa": 23.0, "bulk_modulus_bounds_GPa": [23.0, 23.9], "shear_modulus_bounds_GPa": [8.9, 10.6], "universal_anisotropy_index": 0.97, "bulk_over_shear_modulus": 2.4, "young_moduli_along_x_y_z_GPa": [43.9, 43.9, 28.4], "linear_compressibilities_along_x_y_z_per_TPa": [11.1, 11.1, 21.3], "longitudinal_sound_speed_km_per_s": 2.97, "transverse_sound_speed_km_per_s": 1.54, "mean_sound_speed_km_per_s": 1.72, "debye_temperature_K": 187, "minimum_lattice_thermal_conductivity_W_per_m_K": 0.45}, "ground_state": {"method": "r²SCAN", "program": "dft", "energy_above_hull_meV_per_atom": 0, "magnetic_order": "none"}, "run_times": {"this_property": ["r²SCAN relaxation in a fixed cell for the elastic constants, 5 runs (26 atoms, 49 k-points): from 8 s (2 steps) to 33 s (8 steps) on 16 vCPUs (AMD EPYC), summing to 2.0 min."]}}